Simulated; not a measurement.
{"formula": "HfPt2Zn3", "space_group": "P6/mmm", "property": "plasma frequency and Fermi velocity", "method": {"name": "r²SCAN", "program": "The DFT code and BoltzTraP2 26.3.1", "known_error": "In our tests on 28 metals, its plasma frequencies missed the measured ones by 13% in the median and were mostly too high, most of all in the magnets Fe and FeSn, at 1.7 and 2.6 times the measured."}, "notes": ["BoltzTraP2 interpolated the bands from 407 irreducible k-points. The sums over the Fermi surface are at 300 K, without spin–orbit coupling. The plasma frequency is Drude's, unscreened. All electrons are taken to have one mean free path λ, which isn't calculated. Correlations that make electrons heavier are left out."], "values": {"plasma_frequency_eV": 4.96, "rms_fermi_velocity_1e5_m_per_s": 5.0, "resistivity_times_mean_free_path_1e-16_ohm_m2": 11.8, "lowest_plasma_frequency_eV": 3.71, "highest_plasma_frequency_eV": 6.8, "resistivity_times_mean_free_path_along_best_axis_1e-16_ohm_m2": 7.33, "resistivity_times_mean_free_path_along_worst_axis_1e-16_ohm_m2": 17.0}, "structure": {"cell": {"a": 5.037, "c": 4.328}, "sites": [["Hf", "1a", 0, 0, 0], ["Pt", "2c", "1/3", "2/3", 0], ["Zn", "3g", 0.5, 0, 0.5]], "relaxed_in": "r²SCAN", "starting_structure": "a calculated one from the Alexandria database"}, "ground_state": {"method": "r²SCAN", "program": "dft", "energy_above_hull_meV_per_atom": 69, "magnetic_order": "none"}, "notes_on_the_results": {"notes": ["The plasma frequency is 3.71 eV in the ab plane and 6.80 along c, with a root mean square of 4.96. On their own k-mesh, these sums have 0.60 states per eV and atom at the Fermi level.", "The resistivity times λ is 17.0 × 10⁻¹⁶ Ω m² in the ab plane and 7.33 along c, with a harmonic mean of 11.8."]}, "run_times": {"this_property": ["r²SCAN single point with band energies, 4 runs (6 atoms, 576 k-points): from 9 s (bands at 72 k-points) to 26 s (bands at 320 k-points) on 4 vCPUs (AMD EPYC), summing to 71 s.", "r²SCAN single point with band energies (6 atoms, 576 k-points, bands at 407 k-points): 8 s on 16 vCPUs (AMD EPYC).", "BoltzTraP2, band interpolation and Boltzmann transport, 3 runs (6 atoms): from 7 s (3 bands, 72 irreducible k-points) to 9 s (4 bands, 168 irreducible k-points) on 4 vCPUs (AMD EPYC), summing to 23 s.", "Together these used 8.4 vCPU-minutes."]}}